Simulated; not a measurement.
{"film": "amorphous InGaZnO₄", "guest": "Nb", "charge": "+5", "method": "Plane-wave PAW DFT in our DFT code, at Γ, in fixed periodic cells with one added atom of the guest. Many starts were proposed by a learned potential, and r²SCAN found every structure here, with a cutoff of 330 eV, coarse grids and a held total spin. Energies are single points at those structures, with a free spin and the program's search for lower electronic states, in r²SCAN, r²SCAN+rVV10 and PBEsol at 570 eV, and in HSE06 and DD-PBE0 at 510 eV. (The cutoffs are smooth, and the program's warnings quote their upper ends, 10% higher.) Another method may prefer another site, spin or path than r²SCAN's. DD-PBE0 is PBE0 with 1/ε∞ of exact exchange, here 0.25. A full shell with a wide gap was tested for a magnetic state only in r²SCAN. There is no spin–orbit coupling, and no thermal or zero-point term. A cell's highest filled and lowest empty Kohn–Sham levels are given where they lie at the guest, shifted for its images, which can put them outside the gap.", "cells": "The film is modelled by 6 periodic cells, with no surface, which were chosen from 8 for a low energy and a wide gap. First the learned potential PET-MAD-S 1.6 quenched them from the melt at a median rate of about 60 K/ps, with springs to keep hot anions from pairing. r²SCAN, in an earlier build of our DFT code, then aged each by keeping whichever of over 100 local disturbances lowered it, and r²SCAN+rVV10 relaxed it to zero stress. This record uses 3 of them.", "check_against_measurements": "This film and charge haven't been checked. In the method's main check, which it missed, singly charged ions' barriers in SiO₂ and As₂Se₃ were about a quarter too low. Six looser comparisons were from 56% too low to 31% too high, and four disputed or doubtful measurements were missed by factors of 2 to 9.", "known_errors": "Cells' barriers scatter by a median 21% of their mean. A missed chain leaves a barrier too high, and a missed site too low. Searched twice as hard from another seed, 11 barriers under 2.8 eV moved by a mean of 7% (37% at worst). Higher ones are usually too high: 11 moved by a mean of 12% (39% at worst), mostly downwards. The RPA, at r²SCAN's structures, differed from 113 full shells' barriers by a mean of 4%, and VASP's r²SCAN from 14 barriers by 1%. In cells four times as large, 9 barriers at charge +1 moved by a mean of 1.4%, and 3 other saddles weren't found again. Real films have rarer and deeper traps, and other defects, than a few small cells do.", "film_alone": {"atoms_in_a_cell": {"Ga": 15, "In": 15, "O": 60, "Zn": 15}, "density_g_per_cm3": 6.12, "r²SCAN_permittivity_at_Γ_as_a_median_of_three_cells": {"static": 12.6, "optical": 3.97}, "gap_at_Γ_eV": {"r²SCAN": 1.51, "r²SCAN+rVV10": 1.47, "PBEsol": 0.96, "HSE06": 2.66, "DD-PBE0": 3.38}}, "definitions": "A cell's barrier is the highest top on the lowest chain of hops found that takes the guest from its lowest site to a site at least 10 Å away, and counts from the lowest site. The search, in r²SCAN, pulled the guest from the low sites in many directions, ran elastic bands between some of them, converged the saddles that mattered, and relaxed to both sides of each. The other methods were run only at the first site and r²SCAN's one or two highest tops, so they can miss their own highest. It's that atom's own barrier, with no field and no other defect. The charge is the whole cell's, and the barrier has no correction for its images. The film's strain energy is that of its atoms as they stand, with the guest taken away, over the untouched film. Its lasting change compares the last site with the first, each emptied and relaxed. Two of the film's atoms count as bonded up to 0.33 Å over their covalent radii's sum, unless both are Si, Ge, B or P and they share two or more N, O or C neighbours. A bond is listed as broken or made only if their distance also changes by over 0.5 Å, and a metal's contacts with metals, Si or Ge aren't listed.", "this_charge's_mean_energy_over_the_stablest_at_mid-gap_eV": {"r²SCAN": 0.0, "HSE06": 0.0}, "mean_barrier_eV": {"r²SCAN": 4.89, "r²SCAN+rVV10": 4.86, "PBEsol": 4.42, "HSE06": 5.18, "DD-PBE0": 5.19}, "methods_spread_percent_of_r²SCAN's": 16, "methods_agree_on_the_cells'_order": true, "rates": {"about": "log₁₀ of the rate a second of such a move, from each method's mean barrier, with an assumed prefactor of 10¹³ a second, no field, and the film and the charge unchanged. An error of 0.2 eV is 1.5 powers of ten at 400 °C.", "100 °C": {"r²SCAN": -53.0, "r²SCAN+rVV10": -52.6, "PBEsol": -46.7, "HSE06": -57.0, "DD-PBE0": -57.1, "r²SCAN's_slowest_and_fastest_cells": [-63.3, -44.3]}, "400 °C": {"r²SCAN": -23.6, "r²SCAN+rVV10": -23.4, "PBEsol": -20.1, "HSE06": -25.8, "DD-PBE0": -25.9, "r²SCAN's_slowest_and_fastest_cells": [-29.3, -18.8]}}, "by_cell": {"cell 1": {"search": "8 paths that a learned potential proposed, 174 pulls and 11 bands met 233 sites and 49 converged saddles, in 13,838 force calls, of which the last 6,322 gained little or nothing.", "barrier_eV": {"r²SCAN": 5.65, "r²SCAN+rVV10": 5.56, "PBEsol": 5.1, "HSE06": 6.3, "DD-PBE0": 6.3}, "r²SCAN": {"lowest_site": {"film's_bonds_changed": {"broken": {"Ga–O": 2, "In–O": 9, "Zn–O": 4}, "made": {"Ga–O": 2, "In–O": 6, "Zn–O": 3}}, "neighbours_Å": "O 1.83, O 1.88, O 1.92, O 2.11, O 2.18, O 2.30", "guest's_Bader_charge_e": 2.84, "cell's_moment_μB": 0, "film's_strain_energy_eV": 9.59, "atoms_within_3.6_Å_of_the_guest_xyz": "O -1.02 1.41 0.56; O 1.75 0.61 -0.32; O 0.43 -0.91 1.63; O -1.04 -0.06 -1.84; O -1.75 -1.20 0.48; O 0.81 -1.69 -1.34; Ga 2.63 -0.98 -1.11; In -1.79 -2.04 -1.45; Zn 0.55 -0.52 -2.98; Zn -3.00 0.44 0.55; Ga -0.98 -2.16 2.08; O -0.23 2.82 -1.95; In -0.62 3.40 0.06"}, "highest_top": {"distance_from_the_lowest_site_Å": 9.1, "film's_bonds_changed_since_then": {"broken": {"Ga–O": 6, "In–O": 6, "Zn–O": 12}, "made": {"Ga–O": 6, "In–O": 5, "Zn–O": 10}}, "neighbours_Å": "O 1.93, O 1.94, O 1.96, O 2.01, O 2.24, O 2.41", "guest's_Bader_charge_e": 2.81, "cell's_moment_μB": 0, "film's_strain_energy_eV": 14.04, "atoms_within_3.6_Å_of_the_guest_xyz": "O 1.62 1.00 0.29; O 1.00 -1.16 1.19; O -0.66 1.32 -1.30; O 0.01 -1.59 -1.23; O -0.70 0.95 1.91; O -1.98 -1.10 0.83; In 2.15 -1.32 -1.80; Zn -0.99 2.72 1.15; O 1.88 0.66 -2.51; Zn -1.42 -1.51 -2.58; Zn 1.73 2.37 1.63; O -2.63 2.16 0.34; In 2.50 2.09 -1.15; In -3.01 0.56 1.71; Zn -0.14 -3.50 -0.56"}, "hops": [{"top_eV": 1.87, "neighbours_at_the_top_Å": "O 1.85, O 1.90, O 1.92, O 2.02, O 2.12, O 2.83", "next_site_eV": 0.58, "neighbours_there_Å": "O 1.75, O 1.89, O 1.91, O 1.96, O 2.55", "guest_moves_Å": 2.1, "film's_largest_move_Å": 1.9, "lesser_sites_passed": 1}, {"top_eV": 4.28, "top_is": "the highest point of a pull or a band, as no saddle converged", "neighbours_at_the_top_Å": "O 1.74, O 1.97, O 2.13, O 2.20, O 2.24, O 2.52, O 2.72", "next_site_eV": 0.82, "neighbours_there_Å": "O 1.77, O 1.90, O 1.93, O 2.03, O 2.14", "guest_moves_Å": 3.2, "film's_largest_move_Å": 1.6, "lesser_sites_passed": 2}, {"top_eV": 3.45, "top_is": "the highest point of a pull or a band, as no saddle converged", "neighbours_at_the_top_Å": "O 1.86, O 1.99, O 2.04, O 2.12, O 2.14, O 2.23, O 2.44", "next_site_eV": 1.6, "neighbours_there_Å": "O 1.86, O 1.97, O 2.01, O 2.02, O 2.09, O 2.20", "guest_moves_Å": 3.3, "film's_largest_move_Å": 3.5, "lesser_sites_passed": 1}, {"top_eV": 5.65, "top_is": "the highest point of a pull or a band, as no saddle converged", "neighbours_at_the_top_Å": "O 1.93, O 1.94, O 1.96, O 2.01, O 2.24, O 2.41", "next_site_eV": 1.87, "neighbours_there_Å": "O 1.81, O 1.90, O 1.94, O 2.04, O 2.14", "guest_moves_Å": 0.5, "film's_largest_move_Å": 2.3, "lesser_sites_passed": 1}, {"top_eV": 4.33, "neighbours_at_the_top_Å": "O 1.82, O 1.88, O 1.93, O 1.96, O 2.56, O 2.69", "next_site_eV": 3.0, "neighbours_there_Å": "O 1.90, O 1.91, O 1.94, O 1.98, O 2.09, O 2.35", "guest_moves_Å": 2.3, "film's_largest_move_Å": 2.9, "lesser_sites_passed": 3}, {"top_eV": 4.42, "top_is": "a site with next to no barrier beside it", "neighbours_at_the_top_Å": "O 1.87, O 1.89, O 1.99, O 1.99, O 2.09, O 2.46", "next_site_eV": 4.42, "neighbours_there_Å": "O 1.87, O 1.89, O 1.99, O 1.99, O 2.09, O 2.46", "guest_moves_Å": 1.7, "film's_largest_move_Å": 1.3}], "film's_bonds_changed_at_the_end": {"broken": {"Ga–O": 5, "In–O": 10, "Zn–O": 14}, "made": {"Ga–O": 6, "In–O": 13, "Zn–O": 15}}, "lasting_change_in_the_film_eV": 1.5}}, "cell 2": {"search": "683 pulls and 20 bands met 527 sites and 49 converged saddles, in 45,138 force calls, of which the last 3,622 gained little or nothing. It had gone on from a lower site that was found after it first ended.", "barrier_eV": {"r²SCAN": 4.76, "r²SCAN+rVV10": 4.78, "PBEsol": 4.37, "HSE06": 4.84, "DD-PBE0": 4.87}, "r²SCAN": {"lowest_site": {"film's_bonds_changed": {"broken": {"Ga–O": 11, "In–O": 7, "Zn–O": 9}, "made": {"Ga–O": 10, "In–O": 10, "Zn–O": 9}}, "neighbours_Å": "O 1.86, O 1.93, O 1.97, O 2.08, O 2.16, O 2.26", "guest's_Bader_charge_e": 2.83, "cell's_moment_μB": 0, "film's_strain_energy_eV": 9.71, "atoms_within_3.6_Å_of_the_guest_xyz": "O 1.67 0.79 -0.25; O 0.14 -0.80 1.75; O 0.69 -1.63 -0.85; O -1.67 -0.83 -0.91; O -1.71 0.93 0.94; O -0.84 1.68 -1.25; Ga -3.09 0.36 -0.29; O 1.01 0.31 -3.00; Zn -1.75 0.10 -2.75; Ga -1.90 2.77 -0.11; In -1.03 -2.78 -1.63; Zn 2.41 2.23 0.96; In 2.70 -0.46 -2.06; Zn 1.18 -0.09 3.30; In -0.73 -2.83 2.01"}, "highest_top": {"distance_from_the_lowest_site_Å": 8.5, "film's_bonds_changed_since_then": {"broken": {"Ga–O": 6, "In–O": 13, "Zn–O": 7}, "made": {"Ga–O": 8, "In–O": 13, "Zn–O": 7}}, "neighbours_Å": "O 1.82, O 1.95, O 1.96, O 1.98, O 2.08", "guest's_Bader_charge_e": 2.76, "cell's_moment_μB": 0, "film's_strain_energy_eV": 10.77, "atoms_within_3.6_Å_of_the_guest_xyz": "O 0.98 1.22 -0.94; O 1.54 -1.01 0.63; O -1.93 0.34 -0.08; O -0.26 -1.60 -1.14; O -0.70 -0.85 1.77; In -0.30 -2.71 0.75; Zn -1.92 -1.24 -1.93; O 0.29 1.95 2.31; Ga 0.45 1.22 -2.77; Ga -2.66 -0.73 1.44; O -1.32 0.77 -2.73; Ga -0.28 0.38 3.16; In 3.45 0.20 0.42; Ga 1.55 2.91 1.34"}, "hops": [{"top_eV": 4.33, "top_is": "the highest point of a pull or a band, as no saddle converged", "neighbours_at_the_top_Å": "O 1.83, O 1.87, O 1.88, O 1.97, O 2.12", "next_site_eV": 1.65, "neighbours_there_Å": "O 1.88, O 1.91, O 1.91, O 1.91, O 2.13", "guest_moves_Å": 1.2, "film's_largest_move_Å": 2.0, "lesser_sites_passed": 4}, {"top_eV": 3.26, "neighbours_at_the_top_Å": "O 1.85, O 1.93, O 1.97, O 2.00, O 2.02, O 2.63", "next_site_eV": 1.15, "neighbours_there_Å": "O 1.82, O 1.93, O 1.96, O 2.02, O 2.18, O 2.23", "guest_moves_Å": 1.7, "film's_largest_move_Å": 2.9, "lesser_sites_passed": 1}, {"top_eV": 4.58, "neighbours_at_the_top_Å": "O 1.80, O 1.87, O 1.88, O 1.91, O 2.88", "next_site_eV": 1.15, "neighbours_there_Å": "O 1.83, O 1.88, O 1.89, O 1.93, O 2.48", "guest_moves_Å": 4.0, "film's_largest_move_Å": 5.0, "lesser_sites_passed": 12}, {"top_eV": 4.75, "neighbours_at_the_top_Å": "O 1.81, O 1.85, O 1.86, O 1.92, O 2.85", "next_site_eV": 0.65, "neighbours_there_Å": "O 1.90, O 1.90, O 2.00, O 2.05, O 2.08, O 2.31", "guest_moves_Å": 3.9, "film's_largest_move_Å": 3.0, "lesser_sites_passed": 3}, {"top_eV": 4.76, "neighbours_at_the_top_Å": "O 1.82, O 1.95, O 1.96, O 1.98, O 2.08", "next_site_eV": 2.69, "neighbours_there_Å": "O 1.81, O 1.87, O 1.90, O 2.03, O 2.08", "guest_moves_Å": 2.4, "film's_largest_move_Å": 1.7, "lesser_sites_passed": 2}, {"top_eV": 4.3, "neighbours_at_the_top_Å": "O 1.80, O 1.91, O 1.91, O 1.99, O 2.13", "next_site_eV": 4.28, "neighbours_there_Å": "O 1.80, O 1.88, O 1.90, O 1.96, O 2.30", "guest_moves_Å": 2.3, "film's_largest_move_Å": 1.2, "lesser_sites_passed": 1}], "film's_bonds_changed_at_the_end": {"broken": {"Ga–O": 10, "In–O": 15, "Zn–O": 9}, "made": {"Ga–O": 10, "In–O": 15, "Zn–O": 9}}, "lasting_change_in_the_film_eV": -0.94}}, "cell 3": {"search": "314 pulls and 10 bands met 259 sites and 14 converged saddles, in 18,051 force calls, of which the last 4,535 gained little or nothing.", "barrier_eV": {"r²SCAN": 4.24, "r²SCAN+rVV10": 4.24, "PBEsol": 3.8, "HSE06": 4.39, "DD-PBE0": 4.4}, "r²SCAN": {"lowest_site": {"film's_bonds_changed": {"broken": {"Ga–O": 3, "In–O": 2, "Zn–O": 7}, "made": {"Ga–O": 1, "In–O": 1, "Zn–O": 4}}, "neighbours_Å": "O 1.81, O 1.89, O 2.00, O 2.11, O 2.18, O 2.19", "guest's_Bader_charge_e": 2.88, "cell's_moment_μB": 0, "film's_strain_energy_eV": 9.91, "atoms_within_3.6_Å_of_the_guest_xyz": "O -0.16 -0.90 1.56; O 0.90 -1.28 -1.05; O 0.73 1.41 -1.22; O -1.83 -0.56 -0.89; O -1.31 1.59 0.71; O 1.65 0.91 1.12; Ga 2.34 1.90 -0.38; Zn 0.94 -0.94 -2.97; In -3.19 0.44 0.56; Zn -2.27 -2.40 -0.29; Zn -0.71 3.30 -0.23; Zn 2.10 -2.71 -0.42; Zn -1.30 1.99 2.58; Ga -0.85 -1.11 3.23"}, "highest_top": {"distance_from_the_lowest_site_Å": 3.7, "film's_bonds_changed_since_then": {"broken": {"Ga–O": 1, "In–O": 1, "Zn–O": 6}, "made": {"Ga–O": 3, "In–O": 2, "Zn–O": 6}}, "neighbours_Å": "O 1.84, O 1.85, O 1.93, O 2.16, O 2.25, Zn 2.65, O 2.67", "guest's_Bader_charge_e": 2.71, "cell's_moment_μB": 0, "film's_strain_energy_eV": 10.64, "atoms_within_3.6_Å_of_the_guest_xyz": "O 1.26 0.88 -1.01; O -1.50 -0.24 -1.07; O 0.74 -0.63 1.66; O -0.22 1.96 0.89; O -1.75 0.00 1.42; Zn -1.82 -1.83 0.62; O 1.93 -1.79 -0.49; In 2.81 -0.34 0.75; Zn -0.84 0.80 -2.69; O -0.59 -2.99 -0.25; In -0.36 0.96 2.89; O 0.52 -1.33 -2.79; Zn 1.46 2.78 -0.03; In -3.16 0.90 0.18; O -1.77 2.38 -1.94"}, "hops": [{"top_eV": 1.97, "neighbours_at_the_top_Å": "O 1.86, O 1.86, O 1.93, O 2.12, O 2.20, O 2.42", "next_site_eV": 0.93, "neighbours_there_Å": "O 1.89, O 1.93, O 1.94, O 2.05, O 2.10, O 2.16", "guest_moves_Å": 2.2, "film's_largest_move_Å": 2.5, "lesser_sites_passed": 1}, {"top_eV": 4.24, "neighbours_at_the_top_Å": "O 1.84, O 1.85, O 1.93, O 2.16, O 2.25, Zn 2.65, O 2.67", "next_site_eV": 3.04, "neighbours_there_Å": "O 1.89, O 1.93, O 1.96, O 2.00, O 2.04, O 2.21", "guest_moves_Å": 2.5, "film's_largest_move_Å": 1.8, "lesser_sites_passed": 1}, {"top_eV": 3.67, "neighbours_at_the_top_Å": "O 1.91, O 1.92, O 2.00, O 2.01, O 2.06, O 2.11", "next_site_eV": 2.56, "neighbours_there_Å": "O 1.84, O 1.88, O 1.94, O 1.98, O 2.08", "guest_moves_Å": 0.9, "film's_largest_move_Å": 1.9}, {"top_eV": 4.2, "top_is": "the highest point of a pull or a band, as no saddle converged", "neighbours_at_the_top_Å": "O 1.81, O 1.95, O 2.09, O 2.11, O 2.13, O 2.21, O 2.88", "next_site_eV": 2.72, "neighbours_there_Å": "O 1.86, O 1.89, O 2.10, O 2.14, O 2.18, O 2.25, O 2.31", "guest_moves_Å": 2.8, "film's_largest_move_Å": 1.8, "lesser_sites_passed": 3}, {"top_eV": 3.3, "neighbours_at_the_top_Å": "O 1.85, O 1.86, O 1.93, O 2.06, O 2.22, O 2.41", "next_site_eV": 2.73, "neighbours_there_Å": "O 1.79, O 1.85, O 1.99, O 2.01, O 2.09", "guest_moves_Å": 1.6, "film's_largest_move_Å": 1.5}, {"top_eV": 3.53, "neighbours_at_the_top_Å": "O 1.84, O 1.91, O 2.03, O 2.12, O 2.18, O 2.32, O 2.79", "next_site_eV": 1.87, "neighbours_there_Å": "O 1.81, O 1.86, O 1.93, O 2.06, O 2.26, O 2.35", "guest_moves_Å": 3.6, "film's_largest_move_Å": 2.9, "lesser_sites_passed": 5}], "film's_bonds_changed_at_the_end": {"broken": {"Ga–O": 5, "In–O": 3, "Zn–O": 5}, "made": {"Ga–O": 5, "In–O": 4, "Zn–O": 9}}, "lasting_change_in_the_film_eV": 2.83}}}, "doubts": ["Some of these results are doubtful; see the notes after them."], "notes_on_the_results": {"doubts": ["The highest top in cell 1 is the highest point of a pull or a band, as no saddle converged, so it's rough, and more often too high than too low.", "In cell 1 the guest leaves the film damaged, so a lower way probably exists, which may be a collective one.", "In cell 3 the guest leaves the film damaged, so a lower way probably exists, which may be a collective one."]}, "run_times": ["further relaxations at one charge, in r²SCAN at the searches' cutoff, in our DFT code, 3 runs (106 atoms): 95 to 107 s each on one H100.", "a stretch of the search for hops, in r²SCAN at the searches' cutoff, in our DFT code, 9 runs (106 atoms): 333 to 2,904 s each on one H100.", "searches for saddles and their ends with a learned potential, and not DFT, 8 runs (106 atoms): 842 to 993 s each on one shared H100.", "saddles from proposed paths, in r²SCAN at the searches' cutoff, in our DFT code (106 atoms): 252 s on one H100.", "bands that could complete a lower chain, in r²SCAN at the searches' cutoff, in our DFT code (106 atoms): 61 s on one H100.", "single points in r²SCAN, with the search for lower states, in our DFT code, 13 runs (105 to 106 atoms): 41 to 1,679 s each on 8 vCPUs (AMD EPYC 9755).", "single points in r²SCAN, then r²SCAN+rVV10, then PBEsol, with the search for lower states, in our DFT code, 8 runs (106 atoms): 123 to 320 s each on 8 vCPUs (AMD EPYC 9755).", "single points in HSE06, then DD-PBE0, with the search for lower states, in our DFT code, 8 runs (106 atoms): 19 to 34 s each on one H100.", "relaxations of the film with the guest taken out, in r²SCAN at the searches' cutoff, in our DFT code, 4 runs (105 atoms): 554 to 959 s each on 4 vCPUs (AMD EPYC 9755)."]}